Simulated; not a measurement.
{"formula": "S", "space_group": "R-3", "property": "relaxed structure and ground state", "method": {"name": "BLYP", "program": "dft", "in_general": "The crystal is relaxed with density functional theory in a plane-wave PAW code, using BLYP, a GGA functional, with spin. DFT starts from a learned potential's guess (PET-MAD or PET-OMat) where that lies near the starting structure, and from the starting structure too where the guess goes far. A few collinear magnetic orders are tried wherever a moment survives, and the relaxation keeps the starting symmetry unless such an order lowers it. All this is at 0 K, for perfectly ordered crystals, without zero-point energy, spin–orbit coupling, a Hubbard U or long-range dispersion forces."}, "caution": "Some of these results are doubtful; see the notes after them.", "structure": {"cell": {"a": 19.113, "c": 9.107}, "sites": [["S", "18f", 0.0081, 0.1037, 0.0492]], "relaxed_in": "BLYP", "starting_structure": "a measured one from the Crystallography Open Database", "before_relaxation": {"space_group": "R-3", "cell": {"a": 10.818, "c": 4.28}, "sites": [["S", "18f", 0.0428, 0.1882, 0.1055]]}}, "values": {"volume_Å3_per_atom": 160.07, "density_g_per_cm3": 0.33, "formation_energy_eV_per_atom": 0.073, "band_gap_eV": 2.66, "least_direct_gap_eV": 2.66, "magnetic_order": "none"}, "measured": ["The calculation began from the structure of COD 9012311 (Donohue et al., Journal of the American Chemical Society, 1961, doi:10.1021/ja01479a003)."], "notes_on_the_results": {"notes": ["Relaxed S: space group R-3, 6 atoms in the primitive cell, 160.07 Å³ per atom, 0.33 g/cm³", "Neighbours: S has 2 S at 2.11 Å (103° apart).", "The strongest bonds, judged by their lengths, form separate S₆ groups.", "DFT ends in this structure from a learned potential's guess, which lay near the starting structure.", "Formation energy: 0.073 eV per atom, from orthorhombic S₈ (space group Fddd).", "Magnetism: no moments survive from a start with parallel spins.", "Band gap (BLYP): 2.66 eV, direct, at the zone-boundary point k = (0.5, 0, 0.5). The conduction bands are as low at Γ, to within 0.01 eV. Here k is in the reciprocal axes of the conventional cell."], "on_the_method": {"caveats": ["Its layers, chains or molecules are all but unbound in this functional, so its volume probably depends on where the relaxation stopped."]}}, "run_times": {"this_calculation": ["BLYP single point (6 atoms, 56 k-points, spin-polarised): 4 s on 4 vCPUs (Intel Xeon).", "BLYP relaxation, unconverged (6 atoms, 56 k-points, 30 steps): 50 s on 4 vCPUs (AMD EPYC).", "BLYP relaxation (6 atoms, 3×3×3 k-mesh, 2 steps): 7 s on 4 vCPUs (Intel Xeon).", "BLYP relaxation (6 atoms, 54 k-points, 2 steps): 3 s on 16 vCPUs (AMD EPYC).", "BLYP single point with band energies, 2 runs (6 atoms, 3×3×3 k-mesh): 9 s (bands at 33 k-points) and 10 s (bands at 27 k-points) on 4 vCPUs (Intel Xeon).", "Together these used 6.1 vCPU-minutes."]}}